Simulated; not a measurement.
{"material": "amorphous SiO₂/largely crystalline HfO₂ with an oxide layer of 50% Dy and 50% Nd", "family": "dipole layers between amorphous silica and largely crystalline hafnia", "design": {"dopant": "Dy", "codopant": "Nd", "share": 50}, "added_cations_1e14_per_cm2": {"Dy": 3.63, "Nd": 3.63}, "method": "Learned potentials made this structure. NEP89 quenched the two films, and PET-MAD relaxed them, and then, with every mass set to 25 u, melted the middle of the stack at 5000 K, held it at 3200 K for 4.5 ps, cooled it to 1400 K in 9 ps and then to 100 K, and relaxed it. r²SCAN in our DFT code at 500 eV (PAW, Γ point, dipole correction) then relaxed it for up to 12 steps, towards 0.12 eV/Å. Atoms tagged 0 stayed where the potentials put them, and those tagged 2 moved as one body. The undoped stacks' and crystalline oxides' values were calculated beforehand in our DFT code, with the same PAW files. A threshold shift is the vacuum step of a blank, which is the same stack with a layer of HfO₂, less this stack's. The learned potential is poor for open 4f shells, so it melted Y in place of Dy, and only the DFT relaxation tells the two apart. There Dy is trivalent, with its 4f electrons held in the core, so their levels are left out of the gap. The learned potential is poor for open 4f shells, so it melted La in place of Nd, and only the DFT relaxation tells the two apart. There Nd is trivalent, with its 4f electrons held in the core, so their levels are left out of the gap.", "check_against_measurements": "This method missed its check: for six elements, differences between mean shifts were 0.32 V off, where 0.25 was allowed and predicting no change gives 0.44. That supports a large change's direction, and not its size. The other quantities are unchecked. Measured with Dy alone, in other stacks: about −0.25 V from a 1 nm cap, of which an unknown share reached the interface (Van Elshocht et al., Journal of Vacuum Science and Technology B 27, 209, 2009). No measured shift was compared for Nd.", "limits": "There is no silicon channel, gate metal or fixed charge, and the layer was put at the interface by hand. The potentials have no explicit long-range electrostatics. PET-MAD's energies favour large dipoles more than r²SCAN's do, so it probably exaggerates differences between layers. The slab's free faces can set its gap. The melt's height is fixed by an assumed volume for each oxide, which the added thickness mostly repeats.", "note": "This is one small glass. Its step scatters from glass to glass by 0.6 to 1.2 V, depending on the layer, so only the mean of many is a prediction. A state's shares are as our DFT code divides it among the atoms, and another division would give other shares.", "caution": "Some of these results are doubtful; see the notes after them.", "zero_of_the_shifts": "The blank only adds HfO₂ to HfO₂, which should shift nothing, yet its vacuum step lies 0.26 ± 0.05 V from that of the stack with no layer, for an unknown cause. So the zero of these shifts is unsure by about that much, and those from the blank were mostly more negative than the measured ones.", "threshold_shift_of_all_cells_V": {"mean": -0.592, "standard_error": 0.069, "cells": 128, "mean_from_the_stack_with_no_layer": -0.327}, "r2SCAN": {"vacuum_step_hafnia_less_silica_eV": -0.591, "slab_gap_eV": 3.538, "highest_filled_state_shares": {"Si": 0.0, "O": 0.94, "Hf": 0.04, "Dy": 0.01, "Nd": 0.01}, "lowest_empty_state_shares": {"Si": 0.02, "O": 0.5, "Hf": 0.08, "Dy": 0.25, "Nd": 0.16}, "threshold_shift_V": -0.953, "largest_force_left_eV_per_angstrom": 0.113, "dopants": {"Dy": {"effective_coordination_number": 5.03, "oxygen_bond_angstrom": 2.266, "share_of_its_oxygens_on_Si": 0.06, "share_of_its_oxygens_on_Hf": 0.89}, "Nd": {"effective_coordination_number": 5.6, "oxygen_bond_angstrom": 2.396, "share_of_its_oxygens_on_Si": 0.05, "share_of_its_oxygens_on_Hf": 0.89}}, "Si_O_Si_bridges": 46, "oxygens_on_one_Si": 4, "O_O_bonds": 0}, "structure_from_the_learned_potentials": {"cell_angstrom": [10.5, 10.5, 29.0], "elements": "Si O Si Si Si O O O O Si O O Si O O O O O Si O O Si O O Si Si O Si O Si O O O O Si O O Si O Si O O O Si Si O Si Si Si O Si O O O Si O O O O O O O O Si O O O O O Si O O Hf O Hf O O O O O O Hf O O O Hf Hf O Hf O O Hf Hf Hf O O Hf O Hf O O Hf Hf Hf O Hf O O O Hf O O Hf Hf Hf O O O O O O Hf O O Hf O O O O O O O O O O Hf O O Hf Hf O O O O O O O O O O Dy Dy O Nd O Nd O O Nd Nd Dy Dy O O", "tags": "00001001110001000001110011011001110110111000011011000011100110111100100022121212221221212222211121112112212222112212212112211122222111111211111111111111111111111111", "positions_angstrom": [[8.664, 9.329, 6.16], [10.185, 8.838, 6.099], [7.684, 6.596, 6.013], [7.259, 2.282, 8.439], [7.809, 8.87, 11.549], [2.057, 10.131, 6.081], [5.978, 1.662, 7.645], [2.671, 5.16, 10.909], [3.538, 7.214, 12.034], [2.751, 2.342, 9.061], [9.453, 3.037, 5.166], [3.985, 9.291, 7.556], [4.941, 5.082, 6.186], [10.188, 10.173, 9.632], [10.035, 4.465, 7.415], [1.264, 8.725, 8.145], [8.048, 9.364, 7.68], [1.68, 3.224, 8.212], [7.469, 8.053, 8.479], [5.584, 1.016, 11.828], [3.558, 7.342, 9.424], [2.622, 8.659, 12.224], [6.226, 5.941, 5.67], [8.746, 0.332, 5.55], [5.225, 4.365, 9.132], [3.751, 6.326, 10.655], [8.416, 2.32, 7.324], [9.198, 0.702, 10.44], [4.102, 3.215, 9.302], [5.539, 1.998, 6.099], [4.389, 0.881, 5.829], [0.487, 6.162, 12.07], [10.207, 7.519, 10.028], [8.005, 1.419, 9.603], [3.386, 0.126, 6.87], [2.197, 1.882, 10.528], [0.383, 4.773, 9.858], [2.026, 5.938, 6.034], [8.439, 10.344, 11.58], [5.163, 10.027, 11.524], [6.7, 3.678, 9.09], [6.88, 1.986, 5.177], [7.811, 8.13, 5.412], [4.512, 8.522, 8.857], [0.859, 4.606, 8.329], [10.152, 1.768, 11.18], [1.146, 1.993, 11.792], [1.22, 8.806, 6.523], [1.117, 4.894, 11.29], [5.112, 5.442, 10.407], [9.922, 4.499, 5.786], [8.8, 5.603, 5.391], [1.813, 5.718, 7.634], [5.887, 7.891, 8.339], [9.613, 6.775, 11.385], [1.127, 3.589, 12.227], [8.84, 7.886, 12.34], [4.932, 5.23, 7.79], [3.539, 5.602, 5.568], [1.722, 8.899, 10.871], [1.488, 1.11, 13.086], [0.9, 5.006, 5.27], [4.86, 9.62, 9.987], [0.616, 8.829, 9.647], [7.734, 8.253, 10.046], [2.159, 9.259, 16.629], [4.967, 3.49, 5.875], [1.839, 7.519, 5.78], [3.788, 9.764, 12.331], [8.409, 1.913, 5.752], [7.998, 6.759, 7.627], [3.024, 1.074, 8.114], [6.265, 5.339, 22.308], [7.376, 3.589, 22.018], [5.225, 0.02, 19.575], [10.098, 0.086, 21.82], [9.12, 5.179, 14.315], [7.707, 1.84, 23.832], [6.103, 5.529, 20.206], [4.898, 1.836, 23.784], [10.097, 3.582, 21.816], [3.6, 0.086, 23.407], [0.798, 8.642, 20.184], [2.128, 0.085, 22.015], [7.378, 0.091, 22.018], [10.023, 5.261, 16.146], [1.013, 1.836, 22.297], [1.739, 1.542, 16.241], [1.015, 8.836, 22.299], [2.456, 8.837, 23.829], [2.456, 1.839, 23.823], [8.852, 3.586, 23.405], [1.015, 5.335, 22.298], [3.738, 2.058, 16.456], [8.574, 7.896, 18.961], [0.166, 7.17, 15.405], [6.266, 8.84, 22.306], [3.78, 7.276, 15.462], [4.433, 7.127, 19.668], [6.648, 10.284, 18.203], [4.849, 0.089, 21.824], [2.155, 4.919, 18.38], [7.684, 4.961, 13.092], [8.852, 0.088, 23.407], [7.709, 5.337, 23.834], [7.342, 6.158, 18.581], [10.15, 1.837, 23.776], [4.899, 5.338, 23.782], [2.127, 7.086, 22.016], [6.262, 1.839, 22.307], [3.872, 0.373, 15.11], [8.88, 3.528, 16.236], [3.601, 7.085, 23.408], [3.598, 3.586, 23.407], [10.227, 6.959, 19.713], [10.095, 7.085, 21.816], [4.899, 8.836, 23.779], [3.637, 5.187, 19.847], [2.456, 5.336, 23.828], [10.262, 10.223, 15.378], [0.375, 3.843, 17.927], [8.855, 7.087, 23.407], [7.709, 8.843, 23.833], [5.802, 1.927, 20.125], [9.987, 3.39, 19.711], [0.955, 5.277, 20.111], [4.848, 7.087, 21.823], [10.15, 5.334, 23.773], [4.848, 3.586, 21.824], [2.128, 3.588, 22.011], [10.151, 8.832, 23.775], [8.855, 1.923, 19.099], [0.352, 6.778, 17.808], [3.739, 9.044, 19.455], [2.924, 6.814, 18.139], [1.967, 7.266, 16.347], [8.894, 5.258, 19.582], [7.377, 7.09, 22.023], [1.668, 10.464, 14.795], [5.109, 3.804, 19.526], [1.809, 5.175, 16.201], [3.591, 3.431, 18.044], [8.31, 6.229, 16.779], [0.957, 1.965, 20.136], [9.986, 10.072, 18.093], [6.103, 5.609, 14.155], [7.06, 3.174, 13.6], [6.334, 4.375, 18.001], [1.878, 8.724, 13.634], [6.258, 8.912, 20.305], [5.354, 1.809, 13.801], [9.476, 8.444, 16.666], [5.797, 2.037, 16.038], [1.734, 10.396, 19.003], [3.973, 3.324, 14.726], [9.902, 1.625, 16.804], [6.3, 8.959, 12.117], [8.525, 5.579, 11.333], [3.809, 5.492, 14.113], [4.678, 9.17, 16.649], [6.831, 3.943, 15.906], [8.387, 10.2, 19.58], [3.973, 0.645, 17.996], [5.681, 7.282, 18.129]]}, "structure_after_r2SCAN": {"cell_angstrom": [10.5, 10.5, 29.0], "elements": "Si O Si Si Si O O O O Si O O Si O O O O O Si O O Si O O Si Si O Si O Si O O O O Si O O Si O Si O O O Si Si O Si Si Si O Si O O O Si O O O O O O O O Si O O O O O Si O O Hf O Hf O O O O O O Hf O O O Hf Hf O Hf O O Hf Hf Hf O O Hf O Hf O O Hf Hf Hf O Hf O O O Hf O O Hf Hf Hf O O O O O O Hf O O Hf O O O O O O O O O O Hf O O Hf Hf O O O O O O O O O O Dy Dy O Nd O Nd O O Nd Nd Dy Dy O O", "tags": "00001001110001000001110011011001110110111000011011000011100110111100100022121212221221212222211121112112212222112212212112211122222111111211111111111111111111111111", "positions_angstrom": [[8.664, 9.329, 6.16], [10.185, 8.838, 6.099], [7.684, 6.596, 6.013], [7.259, 2.282, 8.439], [7.821, 8.936, 11.534], [2.057, 10.131, 6.081], [5.978, 1.662, 7.645], [2.684, 5.205, 10.979], [3.541, 7.307, 11.974], [2.767, 2.359, 9.037], [9.453, 3.037, 5.166], [3.985, 9.291, 7.556], [4.941, 5.082, 6.186], [10.222, 10.259, 9.58], [10.035, 4.465, 7.415], [1.264, 8.725, 8.145], [8.048, 9.364, 7.68], [1.68, 3.224, 8.212], [7.469, 8.053, 8.479], [5.593, 1.084, 11.629], [3.545, 7.323, 9.369], [2.632, 8.76, 12.192], [6.226, 5.941, 5.67], [8.746, 0.332, 5.55], [5.236, 4.377, 9.129], [3.75, 6.362, 10.632], [8.416, 2.32, 7.324], [9.196, 0.743, 10.39], [4.111, 3.233, 9.294], [5.539, 1.998, 6.099], [4.389, 0.881, 5.829], [0.465, 6.244, 12.036], [10.214, 7.624, 10.014], [7.946, 1.37, 9.577], [3.386, 0.126, 6.87], [2.189, 1.945, 10.486], [0.418, 4.844, 9.841], [2.026, 5.938, 6.034], [8.53, 10.374, 11.574], [5.175, 10.083, 11.486], [6.71, 3.689, 9.081], [6.88, 1.986, 5.177], [7.811, 8.13, 5.412], [4.512, 8.522, 8.857], [0.859, 4.606, 8.329], [10.091, 1.92, 11.016], [1.069, 2.099, 11.663], [1.22, 8.806, 6.523], [1.105, 4.971, 11.288], [5.115, 5.46, 10.404], [9.922, 4.499, 5.786], [8.8, 5.603, 5.391], [1.813, 5.718, 7.634], [5.887, 7.891, 8.339], [9.596, 6.841, 11.327], [1.054, 3.654, 12.188], [8.802, 7.903, 12.308], [4.932, 5.23, 7.79], [3.539, 5.602, 5.568], [1.767, 8.997, 10.822], [1.396, 1.147, 12.879], [0.9, 5.006, 5.27], [4.834, 9.593, 9.989], [0.634, 8.908, 9.636], [7.716, 8.327, 10.032], [1.963, 9.503, 16.391], [4.967, 3.49, 5.875], [1.839, 7.519, 5.78], [3.812, 9.844, 12.325], [8.409, 1.913, 5.752], [7.998, 6.759, 7.627], [3.024, 1.074, 8.114], [6.155, 5.672, 21.846], [7.267, 3.922, 21.555], [5.078, 0.366, 19.161], [9.988, 0.42, 21.358], [8.95, 5.322, 13.917], [7.598, 2.173, 23.369], [5.959, 5.857, 19.755], [4.789, 2.17, 23.321], [9.987, 3.915, 21.354], [3.491, 0.419, 22.944], [0.711, 8.928, 19.732], [2.019, 0.419, 21.552], [7.269, 0.424, 21.556], [9.89, 5.5, 15.746], [0.904, 2.169, 21.835], [1.562, 1.769, 15.985], [0.905, 9.169, 21.837], [2.347, 9.17, 23.367], [2.346, 2.172, 23.361], [8.743, 3.919, 22.942], [0.905, 5.668, 21.836], [3.573, 2.341, 16.131], [8.451, 8.202, 18.492], [-0.048, 7.411, 14.992], [6.156, 9.174, 21.844], [3.714, 7.579, 15.147], [4.286, 7.405, 19.23], [6.429, 10.577, 17.71], [4.739, 0.422, 21.361], [2.035, 5.267, 17.954], [7.514, 5.055, 12.73], [8.742, 0.422, 22.944], [7.6, 5.67, 23.372], [7.214, 6.458, 18.155], [10.041, 2.17, 23.314], [4.79, 5.671, 23.32], [2.017, 7.419, 21.554], [6.153, 2.173, 21.845], [3.706, 0.607, 14.87], [8.776, 3.738, 15.841], [3.492, 7.418, 22.946], [3.489, 3.919, 22.944], [10.107, 7.279, 19.269], [9.986, 7.418, 21.354], [4.789, 9.169, 23.317], [3.491, 5.497, 19.435], [2.346, 5.669, 23.366], [10.087, 10.477, 15.064], [0.252, 4.176, 17.465], [8.745, 7.42, 22.945], [7.599, 9.176, 23.371], [5.719, 2.255, 19.673], [9.862, 3.721, 19.26], [0.825, 5.598, 19.663], [4.738, 7.42, 21.361], [10.041, 5.668, 23.311], [4.738, 3.92, 21.362], [2.018, 3.921, 21.549], [10.041, 9.165, 23.313], [8.727, 2.25, 18.649], [0.259, 7.055, 17.372], [3.647, 9.331, 18.967], [2.815, 7.118, 17.677], [1.809, 7.553, 15.842], [8.765, 5.573, 19.156], [7.267, 7.423, 21.561], [1.533, 10.669, 14.629], [4.974, 4.118, 19.097], [1.746, 5.486, 15.725], [3.479, 3.79, 17.613], [8.187, 6.452, 16.367], [0.841, 2.291, 19.649], [9.845, 10.377, 17.734], [6.002, 5.724, 13.871], [6.908, 3.284, 13.278], [6.206, 4.679, 17.59], [1.826, 8.806, 13.571], [6.197, 9.29, 19.848], [5.152, 1.997, 13.543], [9.332, 8.707, 16.303], [5.607, 2.318, 15.716], [1.571, 10.692, 18.598], [3.729, 3.482, 14.34], [9.804, 1.891, 16.476], [6.321, 9.056, 12.121], [8.52, 5.68, 11.056], [3.747, 5.703, 13.955], [4.443, 9.411, 16.445], [6.751, 4.154, 15.552], [8.188, 10.526, 19.128], [3.744, 1.008, 17.716], [5.556, 7.585, 17.709]]}, "notes_on_the_results": {"known_limit": "Where our DFT code holds a lanthanide's 4f shell in the core, it uses pslibrary's PAW files with an added f projector. That projector was set by agreement with VASP, so a repeat in VASP isn't wholly independent. "}, "run_times": ["melt and quench of 2 cells with the learned potential PET-MAD, 64 runs (164 atoms): 3,372 to 6,911 s each on 4 vCPUs (AMD EPYC).", "r²SCAN relaxation in our DFT code, 128 runs (164 atoms): 130 to 1,704 s each on 16 vCPUs (AMD EPYC, Intel Xeon).", "HSE06 single point in our DFT code, 4 runs (164 atoms): 450 to 790 s each on 16 vCPUs (AMD EPYC)."]}